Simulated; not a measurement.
{"material": "amorphous SiO₂/largely crystalline HfO₂ with an oxide layer of 75% Ag and 25% Mg", "family": "dipole layers between amorphous silica and largely crystalline hafnia", "design": {"dopant": "Mg", "codopant": "Ag", "share": 75}, "added_cations_1e14_per_cm2": {"Ag": 5.44, "Mg": 1.81}, "method": "Learned potentials made this structure. NEP89 quenched the two films, and PET-MAD relaxed them, and then, with every mass set to 25 u, melted the middle of the stack at 5000 K, held it at 3200 K for 4.5 ps, cooled it to 1400 K in 9 ps and then to 100 K, and relaxed it. r²SCAN at 500 eV (PAW, Γ point, dipole correction) then relaxed it for up to 12 steps, towards 0.12 eV/Å. Atoms tagged 0 stayed where the potentials put them, and those tagged 2 moved as one body. The undoped stacks' and crystalline oxides' values were calculated beforehand in the DFT code, with the same PAW files. A threshold shift is the vacuum step of a blank, which is the same stack with a layer of HfO₂, less this stack's.", "check_against_measurements": "This method missed its check: for six elements, differences between mean shifts were 0.32 V off, where 0.25 was allowed and predicting no change gives 0.44. That supports a large change's direction, and not its size. The other quantities are unchecked. No measured shift was compared for Ag.", "limits": "There is no silicon channel, gate metal or fixed charge, and the layer was put at the interface by hand. The potentials have no explicit long-range electrostatics. PET-MAD's energies favour large dipoles more than r²SCAN's do, so it probably exaggerates differences between layers. The slab's free faces can set its gap. The melt's height is fixed by an assumed volume for each oxide, which the added thickness mostly repeats.", "note": "This is one small glass. Its step scatters from glass to glass by 0.6 to 1.2 V, depending on the layer, so only the mean of many is a prediction. A state's shares are as the DFT code divides it among the atoms, and another division would give other shares.", "zero_of_the_shifts": "The blank only adds HfO₂ to HfO₂, which should shift nothing, yet its vacuum step lies 0.26 ± 0.05 V from that of the stack with no layer, for an unknown cause. So the zero of these shifts is unsure by about that much, and those from the blank were mostly more negative than the measured ones.", "threshold_shift_of_all_cells_V": {"mean": -0.831, "standard_error": 0.078, "cells": 123, "mean_from_the_stack_with_no_layer": -0.569}, "r2SCAN": {"vacuum_step_hafnia_less_silica_eV": 0.07, "slab_gap_eV": 1.163, "highest_filled_state_shares": {"O": 0.42, "Si": 0.0, "Hf": 0.03, "Ag": 0.54, "Mg": 0.0}, "lowest_empty_state_shares": {"O": 0.38, "Si": 0.02, "Hf": 0.03, "Ag": 0.56, "Mg": 0.0}, "threshold_shift_V": -0.837, "largest_force_left_eV_per_angstrom": 0.516, "dopants": {"Ag": {"effective_coordination_number": 3.07, "oxygen_bond_angstrom": 2.292, "share_of_its_oxygens_on_Si": 0.44, "share_of_its_oxygens_on_Hf": 0.94}, "Mg": {"effective_coordination_number": 4.55, "oxygen_bond_angstrom": 2.032, "share_of_its_oxygens_on_Si": 0.45, "share_of_its_oxygens_on_Hf": 1.0}}, "Si_O_Si_bridges": 42, "oxygens_on_one_Si": 12, "O_O_bonds": 0}, "structure_from_the_learned_potentials": {"cell_angstrom": [10.5, 10.5, 28.0], "elements": "O Si Si O O Si Si O O Si O O O O O O Si Si O O O O O Si O O O O O Si O O Si Si Si O O O O O Si O Si O O Si O Si O O O O O O Si Si Si O Si O Si O O O O O Si Si Si O O O O O Hf O O O O O Hf O Hf O Hf O O O O Hf O O O O O Hf O Hf Hf O Hf O O Hf Hf O O O O Hf O O Hf O O Hf Hf O Hf Hf O Hf Hf O O O Hf O O O O Hf O Hf O O Hf Hf O O O O O O Ag O Mg O Ag O O Ag Mg Ag O Ag Ag", "tags": "1000100101101101111100110000111110100111001011001001100111001011001001112222122121212212112222211222212112121122122112121111112121122112221111111111111111111", "positions_angstrom": [[9.604, 2.94, 12.68], [0.858, 0.258, 6.388], [0.683, 7.931, 6.04], [0.767, 7.976, 7.67], [4.538, 4.682, 9.736], [5.648, 7.048, 6.294], [1.409, 3.101, 6.453], [4.444, 5.59, 12.317], [6.904, 7.275, 5.242], [3.295, 0.81, 10.738], [2.931, 7.784, 12.5], [8.52, 2.298, 7.915], [5.211, 1.54, 15.49], [3.818, 0.254, 9.265], [2.857, 6.079, 7.76], [2.448, 10.314, 11.695], [3.57, 6.506, 13.367], [6.314, 2.727, 15.567], [8.684, 7.756, 11.064], [1.964, 8.602, 9.878], [10.346, 3.455, 6.194], [1.143, 9.414, 5.506], [7.782, 6.911, 13.981], [9.666, 9.081, 11.176], [4.306, 6.373, 5.638], [8.108, 4.556, 6.694], [7.948, 8.412, 7.327], [8.141, 2.042, 5.442], [6.194, 1.564, 9.16], [7.457, 2.507, 9.126], [8.895, 5.03, 11.265], [0.093, 3.208, 10.191], [4.993, 5.849, 10.82], [8.178, 8.204, 5.706], [5.38, 0.343, 9.773], [1.36, 10.481, 7.91], [1.685, 6.778, 5.512], [2.502, 2.217, 10.511], [6.247, 9.525, 9.326], [4.581, 6.867, 14.569], [8.206, 0.493, 5.996], [6.148, 6.028, 7.442], [9.336, 3.428, 11.152], [6.993, 0.261, 7.09], [2.285, 5.625, 13.954], [2.03, 8.734, 11.517], [1.627, 2.932, 8.04], [8.802, 3.104, 6.519], [10.055, 9.464, 9.626], [5.395, 8.51, 7.024], [6.852, 3.969, 8.945], [8.155, 2.488, 10.589], [3.938, 6.907, 10.091], [9.749, 0.4, 6.51], [2.838, 5.842, 6.166], [1.603, 3.262, 9.628], [8.143, 6.335, 10.547], [6.556, 6.214, 10.893], [6.639, 9.308, 7.759], [1.596, 1.596, 5.82], [8.154, 8.296, 14.75], [2.412, 4.269, 5.88], [9.193, 10.402, 11.935], [0.488, 8.509, 11.991], [9.667, 7.594, 5.516], [8.064, 9.692, 5.001], [3.268, 5.649, 9.248], [0.899, 9.18, 8.761], [7.376, 5.182, 8.011], [8.343, 6.099, 8.951], [7.974, 9.815, 14.184], [2.002, 4.824, 9.862], [4.429, 6.592, 21.188], [4.099, 8.341, 22.999], [2.95, 10.092, 22.573], [6.907, 4.842, 22.952], [6.906, 8.296, 15.829], [9.352, 8.345, 22.996], [6.95, 10.095, 20.993], [3.195, 10.409, 17.034], [0.286, 1.342, 21.466], [0.362, 6.596, 17.377], [5.543, 4.841, 21.474], [8.532, 10.233, 17.149], [2.953, 3.091, 22.57], [1.655, 4.847, 22.949], [0.632, 3.222, 17.265], [6.956, 6.586, 20.991], [5.447, 6.284, 17.284], [7.149, 9.966, 18.864], [4.426, 3.092, 21.18], [4.425, 10.095, 21.188], [9.677, 6.595, 21.183], [1.654, 1.342, 22.939], [9.351, 4.847, 22.999], [9.775, 1.366, 17.669], [4.881, 0.774, 11.298], [8.206, 6.592, 22.576], [5.541, 1.344, 21.478], [9.349, 1.338, 22.994], [8.204, 3.093, 22.581], [0.519, 1.437, 19.272], [1.701, 3.096, 20.986], [1.966, 3.156, 18.824], [6.384, 6.288, 15.512], [6.956, 3.092, 20.995], [7.628, 1.94, 14.942], [9.677, 3.096, 21.191], [3.05, 1.352, 19.114], [9.011, 1.031, 13.645], [9.67, 10.092, 21.178], [6.91, 8.342, 22.945], [7.252, 3.053, 18.944], [1.701, 10.089, 20.986], [1.705, 6.592, 20.986], [4.52, 1.343, 17.606], [6.927, 6.52, 18.798], [4.095, 1.346, 22.999], [1.773, 6.658, 18.923], [2.953, 6.591, 22.574], [8.03, 5.959, 16.902], [2.027, 10.067, 18.806], [9.65, 4.836, 17.736], [0.467, 8.396, 19.328], [0.476, 4.81, 19.351], [8.67, 3.076, 17.383], [0.292, 4.846, 21.472], [10.451, 1.056, 14.819], [1.658, 8.344, 22.943], [8.323, 4.892, 19.211], [8.295, 8.163, 18.706], [8.204, 10.091, 22.575], [6.907, 1.346, 22.954], [9.831, 8.493, 17.496], [5.908, 8.296, 19.381], [4.097, 4.838, 22.994], [0.29, 8.346, 21.468], [5.539, 8.343, 21.474], [5.873, 10.289, 17.405], [5.775, 1.459, 19.331], [5.827, 4.739, 19.368], [6.102, 3.053, 17.207], [8.338, 1.27, 19.125], [0.544, 10.116, 17.413], [1.903, 0.654, 15.49], [2.924, 8.242, 18.651], [4.591, 4.605, 17.874], [2.929, 5.05, 18.768], [0.76, 4.223, 13.304], [6.225, 4.242, 14.931], [3.438, 3.088, 17.281], [2.248, 4.024, 15.648], [6.835, 10.442, 15.742], [0.659, 6.898, 14.635], [9.632, 8.172, 15.433], [4.374, 8.378, 16.85], [7.776, 4.614, 13.349]]}, "structure_after_r2SCAN": {"cell_angstrom": [10.5, 10.5, 28.0], "elements": "O Si Si O O Si Si O O Si O O O O O O Si Si O O O O O Si O O O O O Si O O Si Si Si O O O O O Si O Si O O Si O Si O O O O O O Si Si Si O Si O Si O O O O O Si Si Si O O O O O Hf O O O O O Hf O Hf O Hf O O O O Hf O O O O O Hf O Hf Hf O Hf O O Hf Hf O O O O Hf O O Hf O O Hf Hf O Hf Hf O Hf Hf O O O Hf O O O O Hf O Hf O O Hf Hf O O O O O O Ag O Mg O Ag O O Ag Mg Ag O Ag Ag", "tags": "1000100101101101111100110000111110100111001011001001100111001011001001112222122121212212112222211222212112121122122112121111112121122112221111111111111111111", "positions_angstrom": [[9.502, 2.906, 12.696], [0.858, 0.258, 6.388], [0.683, 7.931, 6.04], [0.767, 7.976, 7.67], [4.511, 4.666, 9.706], [5.648, 7.048, 6.294], [1.409, 3.101, 6.453], [4.379, 5.61, 12.243], [6.904, 7.275, 5.242], [3.286, 0.85, 10.718], [2.879, 7.832, 12.403], [8.52, 2.298, 7.915], [4.873, 1.427, 15.167], [3.803, 0.29, 9.241], [2.857, 6.079, 7.76], [2.398, 10.378, 11.657], [3.42, 6.506, 13.22], [5.948, 2.648, 15.231], [8.669, 7.759, 11.023], [1.965, 8.627, 9.861], [10.346, 3.455, 6.194], [1.143, 9.414, 5.506], [7.531, 6.821, 13.607], [9.612, 9.101, 11.123], [4.306, 6.373, 5.638], [8.108, 4.556, 6.694], [7.948, 8.412, 7.327], [8.141, 2.042, 5.442], [6.179, 1.566, 9.14], [7.447, 2.507, 9.122], [8.888, 5.027, 11.252], [0.084, 3.194, 10.243], [4.987, 5.846, 10.774], [8.178, 8.204, 5.706], [5.364, 0.352, 9.756], [1.36, 10.481, 7.91], [1.685, 6.778, 5.512], [2.514, 2.264, 10.503], [6.232, 9.533, 9.319], [4.327, 6.876, 14.479], [8.206, 0.493, 5.996], [6.148, 6.028, 7.442], [9.283, 3.438, 11.17], [6.993, 0.261, 7.09], [2.12, 5.62, 13.688], [1.975, 8.8, 11.484], [1.627, 2.932, 8.04], [8.802, 3.104, 6.519], [10.036, 9.462, 9.581], [5.395, 8.51, 7.024], [6.852, 3.969, 8.945], [8.133, 2.477, 10.58], [3.944, 6.91, 10.034], [9.749, 0.4, 6.51], [2.838, 5.842, 6.166], [1.575, 3.281, 9.631], [8.132, 6.317, 10.555], [6.534, 6.219, 10.818], [6.639, 9.308, 7.759], [1.596, 1.596, 5.82], [7.877, 8.194, 14.425], [2.412, 4.269, 5.88], [9.108, 10.434, 11.828], [0.441, 8.584, 11.955], [9.667, 7.594, 5.516], [8.064, 9.692, 5.001], [3.252, 5.645, 9.243], [0.899, 9.18, 8.761], [7.376, 5.182, 8.011], [8.347, 6.089, 8.946], [7.692, 9.742, 13.9], [1.965, 4.848, 9.848], [4.108, 6.491, 20.874], [3.778, 8.24, 22.685], [2.629, 9.991, 22.26], [6.586, 4.741, 22.639], [6.653, 8.16, 15.51], [9.031, 8.244, 22.683], [6.629, 9.994, 20.68], [2.878, 10.336, 16.743], [-0.035, 1.241, 21.153], [0.108, 6.498, 17.036], [5.222, 4.74, 21.161], [8.231, 10.068, 16.853], [2.632, 2.99, 22.257], [1.334, 4.746, 22.636], [0.399, 3.188, 16.925], [6.635, 6.485, 20.678], [5.332, 6.112, 16.958], [6.847, 9.85, 18.534], [4.105, 2.991, 20.866], [4.104, 9.994, 20.875], [9.356, 6.494, 20.87], [1.333, 1.241, 22.626], [9.03, 4.746, 22.686], [9.473, 1.216, 17.28], [4.866, 0.778, 11.279], [7.885, 6.491, 22.263], [5.22, 1.243, 21.164], [9.028, 1.237, 22.681], [7.883, 2.992, 22.268], [0.222, 1.35, 18.905], [1.38, 2.995, 20.673], [1.676, 3.054, 18.532], [6.168, 6.105, 15.146], [6.635, 2.991, 20.681], [7.272, 1.879, 14.607], [9.356, 2.995, 20.877], [2.76, 1.259, 18.833], [8.742, 0.983, 13.567], [9.349, 9.991, 20.864], [6.589, 8.241, 22.631], [6.965, 2.934, 18.626], [1.38, 9.988, 20.672], [1.384, 6.49, 20.673], [4.219, 1.236, 17.324], [6.595, 6.439, 18.571], [3.774, 1.245, 22.685], [1.48, 6.571, 18.618], [2.632, 6.49, 22.261], [7.942, 5.679, 16.249], [1.713, 9.99, 18.504], [9.412, 4.705, 17.397], [0.132, 8.279, 19.01], [0.186, 4.709, 19.046], [8.41, 2.954, 17.085], [-0.03, 4.745, 21.158], [9.977, 1.12, 14.989], [1.336, 8.243, 22.63], [7.998, 4.844, 18.794], [7.97, 7.972, 18.312], [7.883, 9.99, 22.262], [6.586, 1.245, 22.64], [9.549, 8.376, 17.174], [5.594, 8.194, 19.073], [3.776, 4.737, 22.68], [-0.031, 8.244, 21.155], [5.218, 8.242, 21.161], [5.557, 10.168, 17.099], [5.472, 1.365, 19.016], [5.51, 4.616, 19.076], [5.812, 2.937, 16.881], [8.015, 1.142, 18.773], [0.267, 9.975, 17.087], [1.598, 0.815, 15.28], [2.616, 8.162, 18.364], [4.332, 4.505, 17.551], [2.641, 4.98, 18.401], [0.745, 4.103, 13.137], [5.884, 4.138, 14.583], [3.158, 2.984, 16.996], [1.977, 4.185, 15.523], [6.41, 10.263, 15.394], [0.421, 6.797, 14.398], [9.373, 8.091, 15.089], [3.961, 8.222, 16.474], [8.719, 4.784, 14.232]]}, "run_times": ["melt and quench of 2 cells with the learned potential PET-MAD, 64 runs (157 atoms): 2,581 to 6,597 s each on 4 vCPUs (AMD EPYC, Intel Xeon).", "r²SCAN relaxation, 125 runs (157 atoms): 120 to 1,118 s each on 16 vCPUs (AMD EPYC, Intel Xeon).", "HSE06 single point, 4 runs (157 atoms): 373 to 488 s each on 16 vCPUs (AMD EPYC)."]}